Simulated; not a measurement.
{"formula": "YMgInS4", "space_group": "Imma", "property": "point defect", "of": {"defect": "S vacancy", "site": ["S", "8h", 0, 0.0213, 0.2485]}, "method": {"name": "r²SCAN supercell at one k-point, searched from several starting structures in PBEsol, corrected for its size, and set against HSE06's band edges", "program": "VASP 6.6.1, with our DFT code for the band edges and the permittivity, and pydefect 0.10.1 for the correction", "known_error": "Seven anion vacancies' levels were 0.6 eV from measured ones on average; formation energies were 0.5 eV off for Schottky and Frenkel pairs, nearly all in halides, and a like calculation of neutral oxygen vacancies was 0.8 eV off."}, "notes": ["Charges from +2 to 0 were calculated, in a supercell of 56 atoms whose images lie 11.0 Å apart. There, at one mean-value k-point, away from Γ, VASP relaxed nine defect structures with PBEsol, and then, with r²SCAN, the best at each charge that the defect held. A relaxation stops, often at its first step in the second functional, once it is predicted to gain under 4 meV more in the first or 8 meV in the second, and that gain is counted. One that runs out of steps may have up to 50 meV left. The size correction (after Kumagai and Oba) uses a static permittivity of 12.4 to 12.7 by axis. Of two sites it is on the one that is lowest at a charge of +2, by 0.36 eV in PBEsol. Its other charges were started only there, and on another site its levels may differ.", "Only the nearest neighbours are listed, so longer bonds may be left out.", "The remaining notes are on the crystal's structure and ground state.", "The gap in r²SCAN is typically 20 to 30% too narrow, by our tests."], "caution": "Some of these results are doubtful; see the notes after them.", "values": {"host_band_gap_eV": 1.72, "stable_charges": [2, 0], "further_charges_may_be_stable": true, "transition_levels": [{"charges": "+2/0", "above_valence_band_eV": 1.47, "below_conduction_band_eV": 0.25}], "formation_energy_with_fermi_level_at_valence_band_top_eV": {"+2": -1.48, "0": 1.46}, "formation_energy_with_fermi_level_in_mid_gap_eV": 0.24, "growth_for_these_energies": {"favours_the_defect": "most", "chemical_potentials_from_elements_at_0_K_eV": {"S": -1.16}, "in_equilibrium_with": ["the phases into which the crystal would decompose, in its place", "solid MgS from the Materials Project", "solid MgIn₂S₄ from the Materials Project", "solid InS from the Materials Project"]}, "opposite_growth": {"chemical_potentials_from_elements_at_0_K_eV": {"S": 0.0}, "in_equilibrium_with": ["the phases into which the crystal would decompose, in its place", "elemental S"], "adds_to_formation_energy_eV": 1.16}}, "structure": {"cell": {"a": 7.718, "b": 7.772, "c": 10.917}, "sites": [["Y", "4a", 0, 0, 0], ["Mg", "4c", 0.25, 0.25, 0.25], ["In", "4e", 0, 0.25, 0.6317], ["S", "8h", 0, 0.0213, 0.2485], ["S", "8i", 0.2446, 0.25, 0.0089]], "relaxed_in": "r²SCAN", "starting_structure": "a calculated one from the Alexandria database"}, "ground_state": {"method": "r²SCAN", "program": "our DFT code", "energy_above_hull_meV_per_atom": 28, "magnetic_order": "none"}, "notes_on_the_results": {"notes": ["Aligned by the mean electrostatic potential, HSE06's valence-band top lies 0.41 eV below r²SCAN's, and its conduction-band bottom 0.10 eV above r²SCAN's, whose gap is 1.21 eV with the supercell's settings. Unless it is said below, a deep level stays put while those edges move, so its depth changes by that edge's shift.", "The level (+2/0) takes more than one electron at once (negative U), and there the charge +1 lies 0.17 eV higher by a hydrogen-like estimate.", "At a charge of +2, one In atom nearby moves 1.1 Å away from the site, and then has 3 S at 2.38 to 2.40 Å. At a charge of 0, its nearest In (at first 2.48 Å away) moves about 0.55 Å inwards, its 2 nearest Mg (at first 2.62 Å away) move about 0.35 Å outwards, and its nearest Y (at first 2.72 Å away) moves about 0.2 Å outwards.", "These energies put the crystal 28 meV per atom above its competing phases of other formulas, which is within the functional's error, so it is taken as level with them, which narrows the chemical potentials' range or fixes them.", "No run was made at a negative charge, since the search stops where PBEsol shows no level of the defect's own for more electrons, so such a state isn't ruled out.", "With the Fermi level less than 0.74 eV above the valence-band top its energy is below zero, so it would form until it had pushed the Fermi level back."]}, "run_times": {"this_property": ["Our DFT code, r²SCAN single point (14 atoms, 3×3×3 k-mesh): 11 s on 4 vCPUs (Intel Xeon).", "Our DFT code, HSE06 single point (14 atoms, 48 k-points): 53 s on 16 vCPUs (Intel Xeon).", "Our DFT code, r²SCAN single point with band energies (14 atoms, 4×4×4 k-mesh, bands at 4 k-points): 18 s on 4 vCPUs (Intel Xeon).", "Our DFT code, r²SCAN DFPT Γ-point phonons, permittivity and Born charges with their ground state (14 atoms, 4×4×4 k-mesh, 5×5×5 k-mesh for the density and further k-points of its own for the field's response): 68 s on 16 vCPUs (AMD EPYC).", "pydefect, finite-size charge corrections, 6 runs: 2 to 3 s each on 4 vCPUs (AMD EPYC), summing to 16 s.", "Its runs, timed or not, include those on the perfect crystal, and any on an element, but not those behind its hull of competing phases."]}}